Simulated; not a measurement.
{"formula": "NaY2PaS6", "space_group": "R3", "property": "relaxed structure and formation energy", "method": {"name": "r²SCAN+rVV10", "program": "dft", "known_error": "On compounds of Pa to Cm in our tests, with or without rVV10, it missed over 50 measured formation enthalpies by 0.07 to 0.08 eV per atom and 147 volumes by 2.2% on average. Its competing phases and elements may have used any of our builds. Put on one zero, their energies agreed within 0.13 meV per atom in nine of ten, but about one magnetic run in fifty ended in another state."}, "notes": ["A learned potential took the relaxation's first steps, and DFT finished it. No distortion of lower symmetry was looked for, except any that an order of spins or orbitals brings, so the crystal may be unstable against one.", "The values with spin–orbit coupling rest on a further run, with no atom moved. All the others leave it out. With Pa to Cm we haven't tested the coupling's effect on the formation energy against measurement, and it can differ much between functionals and between programs.", "The hull is built from a list of measured and predicted phases of these elements, in the same method. Most of those were relaxed by a learned potential and then loosely by DFT, which in a few left the potential's cell as it was.", "In our tests the cohesive energies of 22 transition metals missed by 0.4 eV per atom on average, and a compound carries its elements' errors in proportion.", "In our tests the cohesive energies of Th to Cm missed by up to 1 eV per atom.", "A label such as Y1 counts that element's sites, in the structure's order.", "The formation energy is relative to bcc Na, hcp Y (ferromagnetic in r²SCAN+rVV10, unlike the real metal; the moments lower that metal by about 40 meV per Y atom), tetragonal Pa and orthorhombic S₈.", "Our list of phases has no other structure of this formula, so none was compared.", "Few compounds of Pa have been made, so a missing competing phase is likelier than usual.", "Protactinium has no stable isotope, so this crystal is radioactive.", "The gap in r²SCAN+rVV10 is typically 20 to 30% too narrow, by our tests.", "With spin–orbit coupling a gap in r²SCAN+rVV10 is usually too narrow, so it needn't be nearer the real one than the gap without."], "values": {"formation_energy_eV_per_atom": -2.041, "energy_above_hull_meV_per_atom": 50, "cohesive_energy_eV_per_atom": 5.56, "band_gap_eV": 2.35, "gap_is_direct": true, "least_direct_gap_eV": 2.35, "density_g_per_cm3": 4.09, "volume_Å3_per_atom": 25.37, "magnetic_order": "none", "formation_energy_with_spin_orbit_eV_per_atom": -2.049, "band_gap_with_spin_orbit_eV": 2.19, "least_direct_gap_with_spin_orbit_eV": 2.19, "dimensions_of_bonding": 3, "is_polar": true, "nearest_neighbours_Å": {"Pa–S": 2.65, "Y–S": 2.69, "Na–S": 2.79}, "neighbours": {"Na": "6 S (3 at 2.79 and 3 at 2.99 Å) [NaS₆ octahedron, angles 78 to 106°]", "Y1": "6 S (3 at 2.69 and 3 at 2.77 Å) [YS₆ octahedron, angles 82 to 98°]", "Y2": "6 S (3 at 2.71 and 3 at 2.79 Å) [YS₆ octahedron, angles 77 to 102°]", "Pa": "6 S at 2.65 Å [PaS₆ octahedron, angles 82 to 97°]", "S1": "1 Pa at 2.65 Å, 2 Y at 2.71 and 2.77 Å and 1 Na at 2.99 Å", "S2": "1 Pa at 2.65 Å, 2 Y at 2.69 and 2.79 Å and 1 Na at 2.79 Å"}, "shortest_distances_of_other_pairs_Å": {"Y–Pa": 3.66, "Na–Y": 3.77}, "lowest_mixture_of_other_formulas": [{"formula": "NaYS2", "space_group": "R-3m", "share_of_atoms": 0.4, "formation_energy_eV_per_atom": -2.157, "structure_is_from": "the Materials Project"}, {"formula": "Pa2S5", "space_group": "C2/c", "share_of_atoms": 0.35, "formation_energy_eV_per_atom": -1.776, "structure_is_from": "Alexandria"}, {"formula": "Y2S3", "space_group": "Pnma", "share_of_atoms": 0.25, "formation_energy_eV_per_atom": -2.427, "structure_is_from": "the Materials Project"}], "energy_above_that_mixture_meV_per_atom": 50}, "structure": {"cell": {"a": 6.895, "c": 18.491}, "sites": [["Na", "3a", 0, 0, 0], ["Y", "3a", 0, 0, 0.2041], ["Y", "3a", 0, 0, 0.7141], ["Pa", "3a", 0, 0, 0.5161], ["S", "9b", 0.0118, 0.3595, 0.778], ["S", "9b", 0.0548, 0.6911, 0.276]], "relaxed_in": "r²SCAN+rVV10", "before_relaxation": {"source": "a calculated one from the Alexandria database", "space_group": "R3", "cell": {"a": 6.95, "c": 18.687}, "sites": [["Na", "3a", 0, 0, 0], ["Y", "3a", 0, 0, 0.2046], ["Y", "3a", 0, 0, 0.7154], ["Pa", "3a", 0, 0, 0.5183], ["S", "9b", 0.01, 0.3567, 0.7806], ["S", "9b", 0.0599, 0.6963, 0.2774]]}}, "notes_on_the_results": {"notes": ["Through its 6 S, Na shares a face with 1 Y, edges with 3 Y, and corners with 3 Y and 6 Pa. Through its 6 S, Y1 shares a face with 1 Na, edges with 3 Pa, and corners with 3 Na and 6 Y (Y–S–Y 128 to 140°). Through its 6 S, Y2 shares a face with 1 Pa, edges with 3 Na, and corners with 6 Y (Y–S–Y 128 to 140°) and 3 Pa. Through its 6 S, Pa shares a face with 1 Y, edges with 3 Y, and corners with 6 Na and 3 Y.", "The Y₂S₃ in the mixture lies 10 meV per atom below a measured form, which is in space group P2_1/m (COD 4030479).", "No moments survive from a start with parallel spins.", "The band gap is direct, at the zone-boundary point k = (0.5, 0, 0.5). The valence bands are as high at a point near k = (0.43, 0.14, 0.5), to within 0.01 eV. Here k is in the reciprocal axes of the conventional cell."]}, "run_times": {"relaxation_and_ground_state": ["The learned potential PET-MAD, first guess at the structure, which DFT may not use (10 atoms): 13 s on 4 vCPUs (Intel Xeon).", "r²SCAN+rVV10 single point, 3 runs (10 atoms): from 11 s (3×3×3 k-mesh) to 15 s (50 k-points, spin-polarised) on 4 vCPUs, summing to 39 s.", "r²SCAN+rVV10 relaxation (10 atoms, 50 k-points, 5 steps): 6 s on 16 vCPUs (Intel Xeon).", "r²SCAN+rVV10 single point with band energies, 2 runs (10 atoms, 50 k-points): 8 s (bands at 8 k-points) and 19 s (bands at 42 k-points) on 4 vCPUs (Intel Xeon).", "r²SCAN+rVV10+SOC single point with band energies, 2 runs (10 atoms, 3×3×3 k-mesh): 7 s (bands at 11 k-points) and 9 s (with a search for the band edges over many further k-points) on 16 vCPUs.", "Together these used 11 vCPU-minutes."]}}